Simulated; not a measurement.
{"formula": "Sr4Ru3O10", "space_group": "Cmce", "property": "lattice thermal conductivity", "of": {"temperature_K": 300}, "method": {"name": "the phonons' Boltzmann equation by relaxation times, with three-phonon and isotope scattering but none by electrons or spins, and wave-like tunnelling between branches, on forces from r²SCAN", "program": "The DFT code and phono3py 4.13, with our own scripts for the force constants", "known_error": "In our tests near 300 K, some in PBEsol, crystals that were too anharmonic for this method or had imaginary modes came out at 0.3 to 4 times the measured value."}, "notes": ["An element's sites are numbered in the order in which the structure lists them.", "The supercells' electrons are smeared by 0.2 eV, which weakens any anomaly that comes from the Fermi surface.", "Wavevectors q are in the reciprocal axes of the conventional cell.", "The remaining notes are on the crystal's structure and ground state.", "Without a U, r²SCAN can turn an insulating oxide or halide with moments into a metal.", "r²SCAN can give a metal moments that are too large, or that the real one lacks, and can choose the wrong order."], "caution": "Some of these results are doubtful; see the notes after them.", "values": {"conductivity_W_per_m_K": null}, "structure": {"cell": {"a": 28.709, "b": 5.509, "c": 5.509}, "sites": [["Sr", "8d", 0.2961, 0, 0], ["Sr", "8d", 0.4303, 0, 0], ["Ru", "4a", 0, 0, 0], ["Ru", "8d", 0.1401, 0, 0], ["O", "8d", 0.0686, 0, 0], ["O", "8d", 0.2103, 0, 0], ["O", "8f", 0, 0.2031, 0.2969], ["O", "16g", 0.1389, 0.2145, 0.7146]], "relaxed_in": "r²SCAN", "starting_structure": "a measured one from the Crystallography Open Database"}, "ground_state": {"method": "r²SCAN", "program": "dft", "energy_above_hull_meV_per_atom": 0, "magnetic_order": "ferromagnetic", "kind_of_order_is_decided_in_this_method": false}, "notes_on_the_results": {"notes": ["The conductivity isn't settled, since the fitted force constants give imaginary phonons, among them one of 8i cm⁻¹ at the zone-boundary point q = (1, 0, 0) (in the Brillouin zone of Cmce), with 47% of its kinetic energy on O (19% on O1 and 14% on O4) and 43% on Sr (36% on Sr1), which may be the fit's error or a real instability.", "With the imaginary modes simply left out, phono3py gives 1.7 W/(m K) at 300 K, as a mean over directions, with principal values from 1.1 to 2.0. That is by relaxation times and tunnelling, and without four-phonon scattering. It may be far off, and counts as no value. In our test in DFT, five real crystals with modes of up to 110i cm⁻¹ came out at 0.3 to 1.9 times their measured conductivities.", "The forces are those of the ferromagnetic state that was calculated, at 0 K. Heat that the spins carry is left out, and so is their scattering of phonons. That scattering would lower the lattice's part, above all where the spins are disordered. In r²SCAN the crystal has no gap, or one of under 0.1 eV. Heat that electrons carry, which is most of a good metal's, is left out, and so is their scattering of phonons. In our test, InAs, InSb and black phosphorus, whose calculated gaps are under 0.1 eV, came within 13% of their measured conductivities. Cu, TiC and θ-TaN came within 15% of the lattice's part in published calculations that have that scattering, but W was 4 times as high. Al was about 2 to 3.5 times as high as published even without it. TiN, HfN, TaC and NbC, which were checked for their high values, were 4 to 9 times as high as published lattice parts.", "In its harmonic spectrum, by frozen waves, a mode at Γ or on the zone's boundary is too soft, beside the calculation's noise, to be sure of its frequency or that it's real.", "The remaining notes are on the crystal's structure and ground state.", "The magnetic order is undecided, since the lowest states are too close to rank with confidence.", "The ground state leaves out spin–orbit coupling, which is strong on Ru, and can change or remove the moments, and with them the order and any gap."]}, "run_times": {"this_property": ["Drawing of randomly displaced supercells: 2 s on 4 vCPUs (AMD EPYC).", "r²SCAN single point, 44 runs (spin-polarised): from 1.7 min (102 atoms, 20 k-points) to 11 min (136 atoms, 20 k-points) on 16 vCPUs (AMD EPYC), summing to 3.2 h.", "r²SCAN single point, 4 runs (170 atoms, spin-polarised): from 4.9 min (20 k-points) to 6.9 min (3×3×3 k-mesh) on 32 vCPUs (AMD EPYC), summing to 25 min.", "phono3py, harmonic phonons, after a fit of force constants to given forces (34 atoms, 150 q-points): 2.7 min on 16 vCPUs (AMD EPYC).", "phono3py, phonon Boltzmann transport by relaxation times with three-phonon scattering, after a fit of force constants to given forces (34 atoms, 150 q-points): 5.7 min on 16 vCPUs (AMD EPYC).", "Together these used 66 vCPU-hours."]}}